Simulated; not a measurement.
{"formula": "FeRuRhSi", "space_group": "F-43m", "property": "Mössbauer parameters", "of": {"nucleus": "99Ru"}, "method": {"name": "r²SCAN", "program": "dft", "known_error": "In our tests its isomer shifts missed 11 measured ones by 0.06 mm/s on average, of a range of 1.9."}, "notes": ["The parameters are for atoms at rest. Velocities are for the γ ray of 89.4 keV.", "The hyperfine field rests on the calculated magnetic order, leaves out its orbital and dipolar parts, which can be as large, and isn't given as a value. In our tests on two oxides, with parallel spins, it was 0.9 and 2.9 times the measured one.", "The isomer shift is against Ru metal, from the density at the nucleus by a straight line that is fitted to the measured shifts of 11 sites. Four of those are complex ions, which we calculated in salts of our own choice.", "The remaining notes are on the crystal's structure and ground state.", "r²SCAN puts the magnetic metals Cr, Fe and Co too low in energy beside many of their compounds, so one that has been made can seem unstable, most of all where that element is among its competing phases.", "r²SCAN can give a metal moments that are too large, or that the real one lacks, and can choose the wrong order."], "caution": "The crystal's structure or ground state is in some doubt; see the notes after the results.", "values": {"sites": {"Ru": {"isomer_shift_mm_per_s": -0.45, "quadrupole_coupling_mm_per_s": 0, "contact_hyperfine_field_T": null}}}, "structure": {"cell": {"a": 5.894}, "sites": [["Fe", "4a", 0, 0, 0], ["Ru", "4c", 0.25, 0.25, 0.25], ["Rh", "4d", 0.75, 0.75, 0.75], ["Si", "4b", 0.5, 0.5, 0.5]], "relaxed_in": "r²SCAN", "starting_structure": "a calculated one from the Alexandria database"}, "ground_state": {"method": "r²SCAN", "program": "dft", "energy_above_hull_meV_per_atom": 15, "magnetic_order": "ferromagnetic"}, "notes_on_the_results": {"notes": ["At Ru the calculation gives a contact hyperfine field of −37.5 T, counted as positive along the crystal's net spin moment.", "By Löwdin's projections, Ru's d orbitals hold 7.60 electrons. These counts move charge from anions to cations, so they compare only between sites with like neighbours, and to about 0.03 electron.", "The remaining notes are on the crystal's structure and ground state.", "The ground state leaves out spin–orbit coupling, which is strong on Ru, and can change or remove the moments, and with them the order and any gap."]}, "run_times": {"this_property": ["r²SCAN single point with electric field gradients (4 atoms, 27×27×27 k-mesh, spin-polarised): 43 s on 16 vCPUs (AMD EPYC).", "r²SCAN single point with electric field gradients (4 atoms, 20×20×20 k-mesh, spin-polarised): 73 s on 4 vCPUs (AMD EPYC).", "r²SCAN single point (4 atoms, 16×16×16 k-mesh, spin-polarised): 41 s on 4 vCPUs (AMD EPYC).", "Together these used 19 vCPU-minutes."]}}